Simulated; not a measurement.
{"formula": "CuCoSe6", "space_group": "P-1", "property": "electric field gradients and quadrupole couplings", "method": {"name": "r²SCAN", "program": "dft", "known_error": "In our tests on 74 crystals, 83 quadrupole couplings of various elements lay typically 10% from the measured ones, and within 25% four times in five, though small ones can be far off."}, "notes": ["The gradients are for atoms at rest. Vzz is the tensor's principal value of largest size. A coupling is the size of eQVzz/h, for the isotope's tabulated quadrupole moment Q (Stone, IAEA, INDC(NDS)-0833, 2021). A site's number counts its element's sites in the structure's order.", "The remaining notes are on the crystal's structure and ground state.", "r²SCAN puts Cu's and Ag's filled d levels too high, so such a compound's gap is typically 0.6 to 1.1 eV too narrow, and can close."], "caution": "Some of these results are doubtful; see the notes after them.", "structure": {"cell": {"a": 5.817, "b": 5.817, "c": 6.061, "alpha": 113.97, "beta": 107.41, "gamma": 91.03}, "sites": [["Cu", "1a", 0, 0, 0], ["Co", "1e", 0.5, 0.5, 0], ["Se", "2i", 0.0883, 0.566, 0.8773], ["Se", "2i", 0.3426, 0.0731, 0.8762], ["Se", "2i", 0.4288, 0.3434, 0.5478]], "relaxed_in": "r²SCAN", "starting_structure": "a calculated one from the Alexandria database"}, "values": {"sites": {"Cu": {"Vzz_1e21_V_per_m2": 0.99, "asymmetry": 0.23, "Vzz_axis": "at 76° to its shortest bond (to Se)", "isotope": "63Cu", "quadrupole_coupling_size_MHz": 5.27, "highest_NQR_line_MHz": 2.66}, "Co": {"Vzz_1e21_V_per_m2": 2.2, "asymmetry": 0.69, "isotope": "59Co", "quadrupole_coupling_size_MHz": 22.3, "highest_NQR_line_MHz": 4.54}, "Se1": {"Vzz_1e21_V_per_m2": 34.6, "asymmetry": 0.71}, "Se2": {"Vzz_1e21_V_per_m2": 39.1, "asymmetry": 0.53}, "Se3": {"Vzz_1e21_V_per_m2": 36.8, "asymmetry": 0.35}}}, "ground_state": {"method": "r²SCAN", "program": "dft", "energy_above_hull_meV_per_atom": 80, "magnetic_order": "none"}, "notes_on_the_results": {"notes": ["By Löwdin's projections, Cu's d orbitals hold 9.67 electrons, and dxy + dx²−y² − (dxz + dyz)/2 − dz² is −0.13, with z along the axis of Vzz. These counts move charge from anions to cations, so they compare only between sites with like neighbours, and to about 0.03 electron. A positive imbalance makes Vzz more positive, but uneven p orbitals, which aren't counted, often outweigh it.", "At Co, Se1, Se2 and Se3, a coarser mesh of k-points may change the gradient by up to a quarter, or by 0.04 × 10²¹ V/m² where it is small."]}, "run_times": {"this_property": ["r²SCAN single point with electric field gradients, 2 runs (8 atoms): 38 s (1,089 k-points) and 61 s (2,184 k-points) on 16 vCPUs (AMD EPYC).", "r²SCAN single point (8 atoms, 560 k-points): 36 s on 16 vCPUs (AMD EPYC).", "Together these used 36 vCPU-minutes."]}}